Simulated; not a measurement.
{"formula": "Cd3ZnO4", "space_group": "Pmn2_1", "property": "Seebeck coefficient against doping and temperature", "of": {"carriers": "electrons"}, "method": {"name": "Boltzmann equation at a constant relaxation time, on HSE06's bands with spin–orbit coupling, as our own script fitted them to its levels and r²SCAN's", "program": "The DFT code and BoltzTraP2 26.3.1", "known_error": "In our tests on 16 doped crystals with gaps under 1 eV in r²SCAN, it missed 66 measured coefficients by 20 μV/K in the median, and nine in ten by under 70."}, "notes": ["BoltzTraP2 interpolated the bands from 114 k-points that symmetry leaves distinct, and misses further points near the edges by about 1 meV.", "Each mass is that of one parabolic band with as many electrons and the same conductivity or Seebeck coefficient.", "The values without an axis are for grains of all orientations side by side.", "While one sign of carrier conducts, the coefficient depends on how the relaxation time changes with energy, and not on its length. The second set of values has scattering in proportion to the density of states, which in doped crystals missed measurements by more, nearly always falling short, and sometimes had the wrong sign.", "The highest power factor is sought among the dopings of 10¹⁷ to 10²¹ per cm³ that give the coefficient the carriers' own sign, and leave the Fermi level within 0.5 eV of the gap.", "Doping only moves the Fermi level in the static crystal's bands, which is crude at 10²¹ per cm³. Phonon drag and polarons are left out, and whether the crystal can be so doped or so heated isn't calculated.", "The remaining notes are on the crystal's structure and ground state.", "The gap of an oxide of Zn, Cd, In or tetravalent Sn in r²SCAN is often half the real one."], "caution": "Some of these results are doubtful; see the notes after them.", "structure": {"cell": {"a": 7.052, "b": 6.117, "c": 5.57}, "sites": [["Cd", "2a", 0, 0.1581, 0], ["Cd", "4b", 0.2477, 0.3307, 0.498], ["Zn", "2a", 0, 0.8292, 0.4963], ["O", "2a", 0, 0.1361, 0.6028], ["O", "2a", 0, 0.8259, 0.1433], ["O", "4b", 0.233, 0.6771, 0.6003]], "relaxed_in": "r²SCAN", "starting_structure": "a calculated one from the Alexandria database"}, "values": {"net_doping_per_cm3": [1e+18, 1e+19, 1e+20, 1e+21], "seebeck_coefficient_microvolt_per_K": {"300 K": [-275, -109, -30, null], "600 K": [-368, -183, -60, null], "900 K": [-425, -234, -88, null]}, "seebeck_coefficient_with_scattering_by_density_of_states_microvolt_per_K": {"300 K": [-224, -71, -12, null], "600 K": [-311, -132, -26, null], "900 K": [-364, -176, -43, null]}, "seebeck_coefficient_by_axis_microvolt_per_K": {"a": {"300 K": [-276, -109, -30, null], "600 K": [-367, -182, -59, null], "900 K": [-424, -234, -88, null]}, "b": {"300 K": [-275, -109, -30, null], "600 K": [-367, -182, -59, null], "900 K": [-424, -234, -87, null]}, "c": {"300 K": [-275, -109, -30, null], "600 K": [-368, -184, -60, null], "900 K": [-426, -235, -89, null]}}, "conductivity_over_relaxation_time_1e18_per_ohm_m_s": {"300 K": [0.15, 1.4, 11, null], "600 K": [0.14, 1.3, 11, null], "900 K": [0.13, 1.2, 10, null]}, "conductivity_over_relaxation_time_by_axis_1e18_per_ohm_m_s": {"a": {"300 K": [0.15, 1.4, 11, null], "600 K": [0.14, 1.3, 11, null], "900 K": [0.13, 1.3, 10, null]}, "b": {"300 K": [0.15, 1.4, 11, null], "600 K": [0.14, 1.3, 11, null], "900 K": [0.13, 1.3, 10, null]}, "c": {"300 K": [0.14, 1.3, 11, null], "600 K": [0.13, 1.3, 10, null], "900 K": [0.12, 1.2, 10, null]}}, "undoped_seebeck_coefficient_microvolt_per_K": {"900 K": -579}, "undoped_seebeck_coefficient_with_scattering_by_density_of_states_microvolt_per_K": {"900 K": -698}, "undoped_seebeck_coefficient_by_axis_microvolt_per_K": {"a": {"900 K": -570}, "b": {"900 K": -565}, "c": {"900 K": -603}}, "undoped_conductivity_over_relaxation_time_1e18_per_ohm_m_s": {"900 K": 0.0028}, "undoped_conductivity_over_relaxation_time_by_axis_1e18_per_ohm_m_s": {"a": {"900 K": 0.0028}, "b": {"900 K": 0.0029}, "c": {"900 K": 0.0027}}, "undoped_carriers_of_each_sign_per_cm3": {"900 K": 2e+16}, "fermi_level_above_the_conduction_band_bottom_eV": {"300 K": [-0.01, 0.08, 0.36, null], "600 K": [-0.09, 0.05, 0.35, null], "900 K": [-0.19, 0.01, 0.33, null]}, "conductivity_mass_in_electron_masses": {"300 K": [0.19, 0.2, 0.26, null], "600 K": [0.21, 0.21, 0.27, null], "900 K": [0.22, 0.23, 0.27, null]}, "seebeck_mass_in_electron_masses": {"300 K": [0.18, 0.19, 0.22, null], "600 K": [0.19, 0.19, 0.22, null], "900 K": [0.2, 0.2, 0.22, null]}, "highest_power_factor_over_relaxation_time_1e10_W_per_m_K2_s": {"300 K": 1.7, "600 K": 4.7, "900 K": 8.5}, "doping_at_that_power_factor_per_cm3": {"300 K": 7e+18, "600 K": 2e+19, "900 K": 4e+19}, "seebeck_coefficient_at_that_power_factor_microvolt_per_K": {"300 K": -132, "600 K": -131, "900 K": -132}, "gap_of_these_bands_eV": 1.29}, "ground_state": {"method": "r²SCAN", "program": "dft", "energy_above_hull_meV_per_atom": 62, "magnetic_order": "none"}, "notes_on_the_results": {"notes": ["The bands are r²SCAN's, corrected by a fit to HSE06's own levels at 38 k-points. Near the edges the fit misses a point that is left out of it by about 5 meV, on average.", "The bands have a gap of 1.29 eV, against a gap of 0.25 eV in r²SCAN with spin–orbit coupling.", "Within 0.3 eV of their bottom, the conduction bands have minima at Γ (one valley).", "The undoped values hang on the gap, and the coefficient above all on the assumption that electrons and holes have the same relaxation time. At 900 K they hold only for a perfect crystal, since a real one's defects can outnumber so few carriers. At 300 and 600 K the gap is too wide for the sums to give them.", "A null Seebeck coefficient at one doping is where the Fermi level would lie over 0.5 eV beyond the gap, which wasn't calculated."]}, "run_times": {"this_property": ["r²SCAN+SOC single point with band energies, 7 runs (16 atoms, 72 k-points): from 18 s (bands at 8 k-points) to 40 s (bands at 39 k-points) on 16 vCPUs, summing to 3.4 min.", "Gaussian-process model of a hybrid's correction to the bands, 3 runs: 2 s each on 4 vCPUs (AMD EPYC), summing to 6 s.", "HSE06+SOC single point with band energies, 5 runs (16 atoms, 3×3×3 k-mesh, bands at 6 k-points, light settings): 1.9 to 2.5 min each on 32 vCPUs, summing to 11 min.", "BoltzTraP2, band interpolation and Boltzmann transport (16 atoms, 22 bands, 114 irreducible k-points): 17 s on 4 vCPUs (AMD EPYC).", "BoltzTraP2, band interpolation and search for valleys (16 atoms, 22 bands, 114 irreducible k-points): 9 s on 4 vCPUs (AMD EPYC).", "Together these used 6.7 vCPU-hours."]}}